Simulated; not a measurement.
{"material": "Hf₅Ga₃ on Si(001)", "family": "metallic compounds on silicon and germanium", "design": {"semiconductor": "Si", "face": "(001)", "contact": "Hf5Ga3"}, "name": "Hf₅Ga₃ on Si(001)", "semiconductor": "Si", "semiconductor_face": "(001)", "contact": "Hf5Ga3", "contact_structure": "relaxed from COD 1523286", "contact_space_group": "P6_3/mcm", "spin": "none, so any magnetic order is left out", "terminating_element": null, "segregated_element": null, "method": "Periodic cells of alternating semiconductor and contact, each with two interfaces and its own orientation of the contact, which takes the strain. The learned potential PET-MAD chose each cell's endings and arrangement. Our DFT code then relaxed all but the semiconductor's middle in r²SCAN (PAW, 480 eV). A barrier joins r²SCAN's Fermi level to the bulk's HSE06 band edges through the electrostatic potential in that middle, with spin–orbit coupling in the valence edge. It and the interface energy are means of the cell's two interfaces. The interface energy is against the bulk semiconductor and the strained contact, whose strain energy is the learned potential's, at the chemical potentials given, which are in the middle of any range that is left free, and against the pure element for any added atoms. That with no reservoir has each cell at the potentials that favour it least, of those that the two crystals allow. A relaxation has settled once its forces are under 0.12 eV/Å and the next step promises under 0.03 eV, or once they are under 0.35 eV/Å and two steps have gained under 0.03 eV.", "check_against_measurements": {"summary": "This method failed its comparison with measurements on such contacts. Against published barriers of 12 compound contacts on Si and Ge, half of them sputtered nitrides and most with one reading, it was 0.30 eV off (root mean square). The difference between two contacts was 0.36 eV off, which is worse than the 0.26 eV of predicting none, and had the right sign in only 7 of 18 pairs that differ by 0.2 eV or more. Three of the nitrides, including the worst miss, had an amorphous layer at the interface, which the calculation lacks, but it fails without them too. SiGe and interface energies are unchecked. So these values are this method's, and aren't known to be a real contact's.", "properties": {}}, "notes": ["every interface is clean and at 0 K; the search lets the outer 3 to 4 Å of each crystal mix, which for a reactive metal can take up most or all of the contact, as that may be only 11 Å thick", "the search is short and can miss the lowest arrangement, and the barriers have no image lowering or band bending", "the k-mesh is shifted to leave out the zone's centre, so states at a band's very edge aren't sampled; a negative barrier means that the Fermi level lies in the band, and its size is rough", "VASP supplied the band edges' small steps from the k-mesh to the true extrema, and the spin–orbit shift"], "caution": "Some of these results are doubtful; see the notes after them.", "electron_barrier_eV": 0.43, "hole_barrier_eV": 0.68, "hse06_band_gap_eV": 1.12, "interface_energy_J_per_m2": 0.31, "interface_energy_with_no_reservoir_J_per_m2": 0.91, "values_are": "means over the cells", "cells_without_a_result": 0, "barrier_standard_error_eV": 0.1, "barrier_standard_error_is": "from the 0.14 eV by which such a contact's cells usually scatter", "chemical_potentials_against_the_elements_eV": {"Si": 0.0, "Hf": -0.41, "Ga": -0.68}, "cells": [{"contact_face": "(10-10)", "contact_strains_percent": [2.5, -4.2], "area_angstrom2": 88.8, "formula": "Ga16Hf42Si101", "electron_barrier_eV": 0.4, "hole_barrier_eV": 0.71, "interface_energy_J_per_m2": 0.22, "depth_of_the_deepest_atom_whose_bonding_differs_from_the_bulks_angstrom": 4.4, "k_mesh": [6, 2, 1], "largest_force_eV_per_angstrom": 0.09, "relaxation_settled": true, "thickest_mixed_layer_angstrom": 2.1, "contact_atoms": 58, "contact_atoms_over_3.6_angstrom_from_the_semiconductors": 30, "structure_from_the_learned_potential": {"lattice_angstrom": [[3.846, 3.846, 0.0], [-11.539, 11.539, 0.0], [2.435, -3.29, 34.91]], "species": ["Ga", "Hf", "Hf", "Hf", "Ga", "Ga", "Ga", "Hf", "Hf", "Hf", "Hf", "Hf", "Si", "Hf", "Hf", "Hf", "Si", "Si", "Si", "Si", "Hf", "Si", "Si", "Si", "Si", "Si", "Si", "Si", "Si", "Si", "Si", "Si", "Si", "Si", "Si", "Si", "Si", "Si", "Si", "Si", "Si", "Si", "Si", "Si", "Si", "Si", "Si", "Si", "Si", "Si", "Si", "Si", "Si", "Si", "Si", "Si", "Si", "Si", "Si", "Si", "Si", "Si", "Si", "Si", "Si", "Si", "Si", "Si", "Si", "Si", "Si", "Si", "Si", "Si", "Si", "Si", "Si", "Si", "Si", "Si", "Si", "Si", "Si", "Si", "Si", "Si", "Si", "Si", "Si", "Si", "Si", "Si", "Si", "Si", "Si", "Si", "Si", "Si", "Si", "Si", "Si", "Si", "Si", "Si", "Si", "Si", "Hf", "Si", "Hf", "Si", "Si", "Si", "Si", "Si", "Si", "Si", "Si", "Hf", "Si", "Hf", "Hf", "Si", "Hf", "Hf", "Hf", "Hf", "Hf", "Ga", "Ga", "Ga", "Hf", "Ga", "Hf", "Hf", "Hf", "Hf", "Hf", "Hf", "Hf", "Hf", "Hf", "Hf", "Hf", "Ga", "Ga", "Ga", "Ga", "Ga", "Ga", "Ga", "Ga", "Hf", "Hf", "Hf", "Hf", "Hf", "Hf", "Hf", "Hf"], "cartesian_positions_angstrom": [[-1.887, 4.49, -14.655], [0.862, 5.64, -14.584], [-9.808, 12.394, -14.564], [-3.969, 6.549, -14.571], [-1.284, 7.671, -14.538], [-7.02, 13.475, -14.503], [-7.744, 10.312, -14.469], [-4.958, 11.405, -14.475], [-2.998, 9.404, -12.992], [3.066, 3.481, -12.743], [-0.355, 2.962, -12.834], [-6.315, 8.87, -12.668], [-1.166, 5.693, -12.586], [-3.463, 4.163, -12.248], [-7.417, 11.922, -12.138], [-9.378, 10.038, -12.054], [-9.993, 12.768, -12.013], [-4.548, 6.934, -12.036], [1.238, 5.228, -12.0], [-4.73, 11.22, -11.853], [-2.179, 7.443, -10.753], [-3.9, 9.559, -10.332], [-7.517, 9.805, -10.283], [-7.764, 14.094, -10.216], [-0.078, 1.25, -10.221], [0.129, 6.098, -10.142], [-4.033, 5.596, -10.082], [-9.574, 9.702, -9.013], [-9.64, 13.416, -8.887], [-5.733, 9.577, -8.858], [-1.908, 5.713, -8.794], [-2.079, 9.644, -8.772], [-1.878, 1.894, -8.776], [-5.768, 11.59, -7.599], [-9.544, 11.532, -7.504], [1.88, 3.789, -7.476], [-1.951, 7.684, -7.451], [-5.799, 7.713, -7.434], [-1.864, 3.809, -7.442], [-7.74, 7.709, -6.134], [-7.644, 11.543, -6.142], [-3.834, 3.848, -6.131], [-3.869, 7.679, -6.1], [-11.52, 11.528, -6.16], [0.023, 3.85, -6.074], [-7.693, 9.616, -4.76], [-7.693, 13.462, -4.76], [-3.846, 5.77, -4.76], [-3.846, 9.616, -4.76], [0.0, 1.923, -4.76], [0.0, 5.77, -4.76], [-5.77, 5.77, -3.4], [-5.77, 9.616, -3.4], [-1.923, 1.923, -3.4], [-1.923, 5.77, -3.4], [-9.616, 9.616, -3.4], [-9.616, 13.462, -3.4], [-5.77, 7.693, -2.04], [-5.77, 11.539, -2.04], [-1.923, 3.846, -2.04], [-1.923, 7.693, -2.04], [-9.616, 11.539, -2.04], [1.923, 3.846, -2.04], [-3.846, 3.846, -0.68], [-3.846, 7.693, -0.68], [-11.539, 11.539, -0.68], [0.0, 3.846, -0.68], [-7.693, 7.693, -0.68], [-7.693, 11.539, -0.68], [-3.846, 5.77, 0.68], [-3.846, 9.616, 0.68], [0.0, 1.923, 0.68], [0.0, 5.77, 0.68], [-7.693, 9.616, 0.68], [-7.693, 13.462, 0.68], [-1.923, 1.923, 2.04], [-1.923, 5.77, 2.04], [-9.616, 9.616, 2.04], [-9.616, 13.462, 2.04], [-5.77, 5.77, 2.04], [-5.77, 9.616, 2.04], [-1.923, 3.846, 3.4], [-1.923, 7.693, 3.4], [-9.616, 11.539, 3.4], [1.923, 3.846, 3.4], [-5.77, 7.693, 3.4], [-5.77, 11.539, 3.4], [-11.539, 11.539, 4.76], [0.0, 3.846, 4.76], [-7.693, 7.693, 4.76], [-7.693, 11.539, 4.76], [-3.846, 3.846, 4.76], [-3.846, 7.693, 4.76], [-0.014, 1.938, 6.117], [-0.185, 5.793, 6.138], [-7.687, 9.607, 6.123], [-7.704, 13.469, 6.097], [-3.682, 5.732, 6.142], [-3.803, 9.61, 6.119], [1.928, 2.179, 7.519], [-2.065, 2.106, 7.259], [-1.776, 9.345, 7.311], [-5.752, 9.484, 7.536], [-9.638, 9.625, 7.483], [-1.937, 5.719, 7.789], [-9.616, 11.59, 8.845], [2.951, 4.492, 9.012], [-5.974, 11.495, 8.86], [-3.238, 10.65, 8.963], [-8.206, 13.549, 9.627], [-1.87, 3.55, 9.092], [0.642, 3.09, 9.477], [-2.118, 7.843, 9.072], [-7.353, 9.331, 9.612], [-4.755, 8.24, 9.405], [0.756, 5.032, 10.819], [-4.786, 6.335, 10.82], [-5.861, 13.37, 11.064], [0.982, 0.701, 10.995], [-2.014, 5.696, 10.793], [-7.784, 11.442, 11.065], [-5.04, 10.647, 10.994], [-0.086, 7.612, 11.046], [-0.848, 2.593, 11.663], [2.416, 3.078, 11.898], [-3.204, 8.757, 11.584], [-6.472, 8.267, 11.892], [-7.449, 13.03, 13.462], [-8.117, 9.869, 13.464], [-2.341, 4.186, 13.368], [0.401, 5.23, 13.424], [-1.716, 7.219, 13.355], [-10.186, 11.908, 13.51], [-4.464, 6.173, 13.443], [-5.376, 10.984, 13.521], [-0.781, 2.554, 15.053], [-6.568, 8.309, 15.143], [2.528, 3.066, 15.125], [-3.268, 8.838, 15.055], [-7.79, 11.457, 15.797], [-2.037, 5.707, 15.769], [-5.86, 13.375, 15.783], [-0.12, 7.63, 15.704], [0.696, 4.93, 16.126], [-5.074, 10.655, 16.196], [1.029, 0.71, 16.17], [-4.741, 6.468, 16.181], [-1.882, 3.604, 17.638], [-7.607, 9.358, 17.661], [-7.951, 13.565, 17.649], [-2.18, 7.794, 17.679], [2.773, 4.742, 18.039], [-2.983, 10.492, 18.07], [0.854, 2.828, 18.002], [-4.893, 8.556, 18.082], [-0.358, 5.938, 18.704], [-6.142, 11.737, 18.728], [-9.419, 11.192, 18.703], [-3.662, 5.412, 18.836]]}, "structure_relaxed_in_r2scan": {"lattice_angstrom": [[3.846, 3.846, 0.0], [-11.539, 11.539, 0.0], [2.499, -3.353, 34.944]], "species": ["Ga", "Hf", "Hf", "Hf", "Ga", "Ga", "Ga", "Hf", "Hf", "Hf", "Hf", "Hf", "Si", "Hf", "Hf", "Hf", "Si", "Si", "Si", "Si", "Hf", "Si", "Si", "Si", "Si", "Si", "Si", "Si", "Si", "Si", "Si", "Si", "Si", "Si", "Si", "Si", "Si", "Si", "Si", "Si", "Si", "Si", "Si", "Si", "Si", "Si", "Si", "Si", "Si", "Si", "Si", "Si", "Si", "Si", "Si", "Si", "Si", "Si", "Si", "Si", "Si", "Si", "Si", "Si", "Si", "Si", "Si", "Si", "Si", "Si", "Si", "Si", "Si", "Si", "Si", "Si", "Si", "Si", "Si", "Si", "Si", "Si", "Si", "Si", "Si", "Si", "Si", "Si", "Si", "Si", "Si", "Si", "Si", "Si", "Si", "Si", "Si", "Si", "Si", "Si", "Si", "Si", "Si", "Si", "Si", "Si", "Hf", "Si", "Hf", "Si", "Si", "Si", "Si", "Si", "Si", "Si", "Si", "Hf", "Si", "Hf", "Hf", "Si", "Hf", "Hf", "Hf", "Hf", "Hf", "Ga", "Ga", "Ga", "Hf", "Ga", "Hf", "Hf", "Hf", "Hf", "Hf", "Hf", "Hf", "Hf", "Hf", "Hf", "Hf", "Ga", "Ga", "Ga", "Ga", "Ga", "Ga", "Ga", "Ga", "Hf", "Hf", "Hf", "Hf", "Hf", "Hf", "Hf", "Hf"], "cartesian_positions_angstrom": [[-1.961, 4.453, -14.654], [0.752, 5.618, -14.559], [-9.871, 12.389, -14.568], [-4.018, 6.56, -14.542], [-1.356, 7.712, -14.561], [-7.06, 13.493, -14.521], [-7.818, 10.252, -14.464], [-5.019, 11.385, -14.515], [-3.066, 9.387, -12.988], [2.986, 3.482, -12.809], [-0.434, 2.927, -12.849], [-6.376, 8.817, -12.653], [-1.283, 5.672, -12.587], [-3.552, 4.11, -12.27], [-7.498, 11.936, -12.22], [-9.428, 10.01, -12.0], [-10.06, 12.769, -12.027], [-4.638, 6.824, -12.01], [1.153, 5.185, -11.992], [-4.855, 11.202, -11.888], [-2.266, 7.454, -10.752], [-3.861, 9.67, -10.352], [-7.512, 10.053, -10.256], [-7.811, 14.081, -10.207], [-0.104, 1.189, -10.216], [0.098, 6.115, -10.154], [-4.026, 5.536, -10.07], [-9.576, 9.693, -9.011], [-9.679, 13.417, -8.858], [-5.716, 9.561, -8.891], [-1.914, 5.682, -8.799], [-2.07, 9.641, -8.75], [-1.911, 1.882, -8.786], [-5.756, 11.569, -7.61], [-9.548, 11.52, -7.497], [1.881, 3.789, -7.459], [-1.97, 7.656, -7.463], [-5.798, 7.722, -7.43], [-1.865, 3.783, -7.434], [-7.743, 7.71, -6.132], [-7.64, 11.539, -6.144], [-3.846, 3.844, -6.138], [-3.869, 7.682, -6.096], [-11.518, 11.528, -6.152], [0.019, 3.852, -6.066], [-7.693, 9.616, -4.76], [-7.693, 13.462, -4.76], [-3.846, 5.77, -4.76], [-3.846, 9.616, -4.76], [0.0, 1.923, -4.76], [0.0, 5.77, -4.76], [-5.77, 5.77, -3.4], [-5.77, 9.616, -3.4], [-1.923, 1.923, -3.4], [-1.923, 5.77, -3.4], [-9.616, 9.616, -3.4], [-9.616, 13.462, -3.4], [-5.77, 7.693, -2.04], [-5.77, 11.539, -2.04], [-1.923, 3.846, -2.04], [-1.923, 7.693, -2.04], [-9.616, 11.539, -2.04], [1.923, 3.846, -2.04], [-3.846, 3.846, -0.68], [-3.846, 7.693, -0.68], [-11.539, 11.539, -0.68], [0.0, 3.846, -0.68], [-7.693, 7.693, -0.68], [-7.693, 11.539, -0.68], [-3.846, 5.77, 0.68], [-3.846, 9.616, 0.68], [0.0, 1.923, 0.68], [0.0, 5.77, 0.68], [-7.693, 9.616, 0.68], [-7.693, 13.462, 0.68], [-1.923, 1.923, 2.04], [-1.923, 5.77, 2.04], [-9.616, 9.616, 2.04], [-9.616, 13.462, 2.04], [-5.77, 5.77, 2.04], [-5.77, 9.616, 2.04], [-1.923, 3.846, 3.4], [-1.923, 7.693, 3.4], [-9.616, 11.539, 3.4], [1.923, 3.846, 3.4], [-5.77, 7.693, 3.4], [-5.77, 11.539, 3.4], [-11.539, 11.539, 4.76], [0.0, 3.846, 4.76], [-7.693, 7.693, 4.76], [-7.693, 11.539, 4.76], [-3.846, 3.846, 4.76], [-3.846, 7.693, 4.76], [-0.018, 1.95, 6.123], [-0.135, 5.804, 6.138], [-7.669, 9.616, 6.11], [-7.778, 13.469, 6.102], [-3.789, 5.746, 6.154], [-3.866, 9.594, 6.158], [1.859, 2.079, 7.598], [-2.02, 2.028, 7.325], [-1.861, 8.726, 7.189], [-5.822, 9.594, 7.633], [-9.659, 9.642, 7.384], [-1.967, 6.223, 7.627], [-9.567, 11.464, 8.891], [2.984, 4.327, 9.047], [-5.766, 11.66, 8.91], [-3.329, 10.309, 8.924], [-8.166, 13.401, 9.65], [-1.863, 3.218, 9.355], [0.631, 3.003, 9.635], [-1.808, 8.112, 9.448], [-7.499, 9.084, 9.615], [-5.066, 8.203, 9.497], [0.856, 5.041, 10.796], [-4.768, 6.222, 10.837], [-5.881, 13.258, 11.261], [0.991, 0.566, 11.035], [-1.934, 5.648, 10.58], [-7.765, 11.297, 11.076], [-5.031, 10.542, 11.03], [0.018, 7.533, 11.294], [-0.786, 2.396, 11.863], [2.406, 2.967, 11.894], [-3.262, 8.659, 11.631], [-6.528, 8.138, 11.957], [-7.512, 12.916, 13.526], [-8.086, 9.784, 13.546], [-2.23, 4.166, 13.453], [0.453, 5.16, 13.444], [-1.771, 7.096, 13.406], [-10.18, 11.778, 13.552], [-4.48, 6.066, 13.489], [-5.395, 10.878, 13.542], [-0.782, 2.494, 15.158], [-6.569, 8.211, 15.212], [2.493, 2.983, 15.173], [-3.28, 8.736, 15.109], [-7.818, 11.38, 15.874], [-2.045, 5.639, 15.832], [-5.876, 13.285, 15.828], [-0.115, 7.551, 15.705], [0.702, 4.863, 16.155], [-5.082, 10.556, 16.221], [0.994, 0.626, 16.199], [-4.755, 6.386, 16.212], [-1.906, 3.536, 17.702], [-7.611, 9.276, 17.71], [-7.973, 13.496, 17.713], [-2.18, 7.721, 17.71], [2.752, 4.672, 18.078], [-2.986, 10.407, 18.093], [0.831, 2.752, 18.048], [-4.896, 8.47, 18.155], [-0.38, 5.872, 18.723], [-6.147, 11.672, 18.75], [-9.433, 11.096, 18.717], [-3.683, 5.337, 18.848]]}}, {"contact_face": "(10-10)", "contact_strains_percent": [1.6, -3.4], "area_angstrom2": 88.8, "formula": "Ga16Hf44Si96", "electron_barrier_eV": 0.46, "hole_barrier_eV": 0.66, "interface_energy_J_per_m2": 0.39, "depth_of_the_deepest_atom_whose_bonding_differs_from_the_bulks_angstrom": 5.3, "k_mesh": [4, 2, 1], "largest_force_eV_per_angstrom": 0.079, "relaxation_settled": true, "thickest_mixed_layer_angstrom": 2.4, "contact_atoms": 60, "contact_atoms_over_3.6_angstrom_from_the_semiconductors": 32, "structure_from_the_learned_potential": {"lattice_angstrom": [[7.693, 0.0, 0.0], [0.0, 11.539, 0.0], [0.252, -3.231, 34.072]], "species": ["Hf", "Hf", "Hf", "Hf", "Ga", "Ga", "Ga", "Ga", "Hf", "Hf", "Hf", "Hf", "Hf", "Hf", "Si", "Hf", "Si", "Hf", "Si", "Si", "Si", "Si", "Si", "Si", "Si", "Si", "Si", "Hf", "Si", "Hf", "Si", "Si", "Si", "Si", "Si", "Si", "Si", "Si", "Si", "Si", "Si", "Si", "Si", "Si", "Si", "Si", "Si", "Si", "Si", "Si", "Si", "Si", "Si", "Si", "Si", "Si", "Si", "Si", "Si", "Si", "Si", "Si", "Si", "Si", "Si", "Si", "Si", "Si", "Si", "Si", "Si", "Si", "Si", "Si", "Si", "Si", "Si", "Si", "Si", "Si", "Si", "Si", "Si", "Si", "Si", "Si", "Si", "Si", "Si", "Si", "Si", "Si", "Si", "Si", "Si", "Si", "Si", "Si", "Si", "Si", "Si", "Si", "Hf", "Si", "Si", "Si", "Hf", "Si", "Si", "Si", "Si", "Si", "Si", "Hf", "Si", "Si", "Hf", "Hf", "Si", "Hf", "Hf", "Hf", "Hf", "Hf", "Ga", "Ga", "Ga", "Hf", "Hf", "Ga", "Hf", "Hf", "Hf", "Hf", "Hf", "Hf", "Hf", "Hf", "Hf", "Hf", "Ga", "Ga", "Ga", "Ga", "Ga", "Ga", "Ga", "Ga", "Hf", "Hf", "Hf", "Hf", "Hf", "Hf", "Hf", "Hf"], "cartesian_positions_angstrom": [[1.56, 5.301, -13.729], [5.654, 8.139, -13.636], [5.694, 2.352, -13.658], [1.573, 11.07, -13.737], [4.421, 10.976, -13.581], [2.889, 2.514, -13.582], [4.356, 5.153, -13.524], [2.786, 8.173, -13.533], [0.708, 2.44, -11.984], [6.429, 5.346, -11.76], [6.416, 11.003, -11.661], [0.647, 8.381, -11.734], [3.647, 0.96, -11.337], [3.554, 9.594, -11.172], [1.259, 5.09, -11.2], [3.568, 6.618, -11.173], [5.792, 8.044, -11.034], [3.513, 3.784, -10.843], [1.303, 11.234, -11.229], [5.91, 2.526, -11.014], [7.699, 6.581, -9.638], [1.939, 1.811, -9.458], [7.292, 1.077, -9.599], [4.866, 11.193, -9.305], [5.4, 5.55, -9.183], [2.12, 8.086, -9.52], [6.423, 9.378, -9.135], [7.684, 3.843, -9.159], [2.199, 5.62, -8.81], [1.294, 10.518, -8.78], [5.85, 7.534, -7.701], [1.949, 3.303, -7.393], [2.003, 7.496, -7.278], [5.648, 0.804, -7.398], [5.645, 3.284, -7.504], [1.984, 0.88, -7.115], [3.87, 0.041, -6.063], [3.848, 3.831, -6.102], [3.999, 7.706, -6.144], [-0.084, 0.022, -6.221], [-0.083, 3.81, -6.166], [-0.032, 7.652, -6.14], [3.846, 1.923, -4.76], [3.846, 5.77, -4.76], [3.846, 9.616, -4.76], [0.0, 1.923, -4.76], [0.0, 5.77, -4.76], [0.0, 9.616, -4.76], [5.77, 9.616, -3.4], [5.77, 1.923, -3.4], [5.77, 5.77, -3.4], [1.923, 9.616, -3.4], [1.923, 1.923, -3.4], [1.923, 5.77, -3.4], [5.77, 11.539, -2.04], [5.77, 3.846, -2.04], [5.77, 7.693, -2.04], [1.923, 11.539, -2.04], [1.923, 3.846, -2.04], [1.923, 7.693, -2.04], [0.0, 7.693, -0.68], [0.0, 0.0, -0.68], [0.0, 3.846, -0.68], [3.846, 7.693, -0.68], [3.846, 0.0, -0.68], [3.846, 3.846, -0.68], [0.0, 9.616, 0.68], [0.0, 1.923, 0.68], [0.0, 5.77, 0.68], [3.846, 9.616, 0.68], [3.846, 1.923, 0.68], [3.846, 5.77, 0.68], [1.923, 5.77, 2.04], [1.923, 9.616, 2.04], [1.923, 1.923, 2.04], [5.77, 5.77, 2.04], [5.77, 9.616, 2.04], [5.77, 1.923, 2.04], [1.923, 7.693, 3.4], [1.923, 11.539, 3.4], [1.923, 3.846, 3.4], [5.77, 7.693, 3.4], [5.77, 11.539, 3.4], [5.77, 3.846, 3.4], [3.846, 3.846, 4.76], [3.846, 7.693, 4.76], [3.846, 0.0, 4.76], [0.0, 3.846, 4.76], [0.0, 7.693, 4.76], [0.0, 0.0, 4.76], [1.899, 9.217, 7.315], [3.925, 5.811, 6.156], [3.869, 9.611, 6.09], [3.994, 1.855, 6.223], [7.838, 5.802, 6.084], [7.72, 9.605, 5.999], [7.473, 1.922, 6.246], [1.843, 1.579, 7.217], [5.991, 5.894, 7.442], [5.862, 9.653, 7.358], [1.97, 6.622, 7.302], [1.316, 11.15, 8.673], [3.955, 0.853, 8.859], [6.523, 2.063, 8.716], [6.272, 7.829, 8.763], [6.257, 11.023, 9.18], [3.895, 6.168, 9.09], [3.912, 3.471, 9.48], [6.195, 4.503, 9.306], [1.778, 7.9, 9.345], [1.667, 2.356, 9.416], [4.069, 9.009, 9.464], [2.328, 4.813, 10.88], [0.04, 6.319, 10.913], [5.408, 1.966, 10.956], [2.416, 10.747, 10.794], [7.71, 9.232, 10.962], [0.104, 0.6, 11.049], [5.375, 7.615, 10.998], [7.719, 3.433, 11.145], [4.907, 10.653, 11.545], [4.845, 4.835, 11.754], [2.942, 2.005, 11.769], [2.911, 7.912, 11.769], [0.764, 7.768, 13.39], [6.945, 10.674, 13.391], [6.974, 4.971, 13.437], [2.089, 4.906, 13.516], [5.691, 2.019, 13.529], [0.813, 1.999, 13.467], [2.076, 10.675, 13.43], [5.682, 7.811, 13.545], [2.918, 2.022, 15.176], [2.899, 7.786, 15.137], [4.846, 4.931, 15.175], [4.837, 10.685, 15.138], [0.031, 3.475, 15.741], [0.018, 9.238, 15.728], [0.017, 6.36, 15.778], [0.003, 0.572, 15.759], [2.377, 4.91, 16.255], [2.374, 10.673, 16.206], [5.381, 2.067, 16.264], [5.358, 7.817, 16.264], [6.212, 4.892, 17.687], [6.227, 10.661, 17.669], [1.506, 2.031, 17.65], [1.532, 7.814, 17.636], [3.872, 6.351, 18.166], [3.892, 0.595, 18.116], [3.854, 3.47, 18.22], [3.877, 9.248, 18.201], [0.982, 4.912, 18.76], [1.018, 10.701, 18.737], [6.737, 2.006, 18.797], [6.762, 7.779, 18.756]]}, "structure_relaxed_in_r2scan": {"lattice_angstrom": [[7.693, 0.0, 0.0], [0.0, 11.539, 0.0], [0.148, -3.569, 34.121]], "species": ["Hf", "Hf", "Hf", "Hf", "Ga", "Ga", "Ga", "Ga", "Hf", "Hf", "Hf", "Hf", "Hf", "Hf", "Si", "Hf", "Si", "Hf", "Si", "Si", "Si", "Si", "Si", "Si", "Si", "Si", "Si", "Hf", "Si", "Hf", "Si", "Si", "Si", "Si", "Si", "Si", "Si", "Si", "Si", "Si", "Si", "Si", "Si", "Si", "Si", "Si", "Si", "Si", "Si", "Si", "Si", "Si", "Si", "Si", "Si", "Si", "Si", "Si", "Si", "Si", "Si", "Si", "Si", "Si", "Si", "Si", "Si", "Si", "Si", "Si", "Si", "Si", "Si", "Si", "Si", "Si", "Si", "Si", "Si", "Si", "Si", "Si", "Si", "Si", "Si", "Si", "Si", "Si", "Si", "Si", "Si", "Si", "Si", "Si", "Si", "Si", "Si", "Si", "Si", "Si", "Si", "Si", "Hf", "Si", "Si", "Si", "Hf", "Si", "Si", "Si", "Si", "Si", "Si", "Hf", "Si", "Si", "Hf", "Hf", "Si", "Hf", "Hf", "Hf", "Hf", "Hf", "Ga", "Ga", "Ga", "Hf", "Hf", "Ga", "Hf", "Hf", "Hf", "Hf", "Hf", "Hf", "Hf", "Hf", "Hf", "Hf", "Ga", "Ga", "Ga", "Ga", "Ga", "Ga", "Ga", "Ga", "Hf", "Hf", "Hf", "Hf", "Hf", "Hf", "Hf", "Hf"], "cartesian_positions_angstrom": [[1.569, 5.468, -13.746], [5.661, 8.357, -13.67], [5.679, 2.544, -13.668], [1.589, 11.178, -13.749], [4.416, 11.131, -13.649], [2.894, 2.734, -13.645], [4.376, 5.28, -13.587], [2.768, 8.383, -13.566], [0.769, 2.582, -11.978], [6.447, 5.454, -11.816], [6.482, 11.345, -11.877], [0.668, 8.642, -11.67], [3.672, 1.144, -11.416], [3.6, 9.767, -11.21], [1.287, 5.182, -11.226], [3.588, 6.786, -11.295], [5.827, 8.189, -11.08], [3.603, 3.95, -10.97], [1.337, 11.422, -11.223], [5.97, 2.708, -11.051], [7.752, 6.689, -9.785], [2.012, 1.928, -9.449], [7.371, 1.232, -9.677], [5.101, 11.415, -9.462], [5.452, 5.794, -9.271], [2.276, 8.235, -9.535], [6.463, 9.44, -9.15], [7.711, 3.971, -9.16], [2.236, 5.773, -8.885], [1.28, 10.571, -8.799], [5.779, 7.609, -7.672], [1.952, 3.284, -7.349], [1.938, 7.65, -7.31], [5.663, 0.805, -7.38], [5.702, 3.232, -7.501], [1.962, 0.896, -7.091], [3.871, 0.022, -6.082], [3.888, 3.832, -6.132], [3.935, 7.709, -6.136], [-0.097, 0.012, -6.2], [-0.078, 3.819, -6.145], [-0.079, 7.662, -6.139], [3.846, 1.923, -4.76], [3.846, 5.77, -4.76], [3.846, 9.616, -4.76], [0.0, 1.923, -4.76], [0.0, 5.77, -4.76], [0.0, 9.616, -4.76], [5.77, 9.616, -3.4], [5.77, 1.923, -3.4], [5.77, 5.77, -3.4], [1.923, 9.616, -3.4], [1.923, 1.923, -3.4], [1.923, 5.77, -3.4], [5.77, 11.539, -2.04], [5.77, 3.846, -2.04], [5.77, 7.693, -2.04], [1.923, 11.539, -2.04], [1.923, 3.846, -2.04], [1.923, 7.693, -2.04], [0.0, 7.693, -0.68], [0.0, 0.0, -0.68], [0.0, 3.846, -0.68], [3.846, 7.693, -0.68], [3.846, 0.0, -0.68], [3.846, 3.846, -0.68], [0.0, 9.616, 0.68], [0.0, 1.923, 0.68], [0.0, 5.77, 0.68], [3.846, 9.616, 0.68], [3.846, 1.923, 0.68], [3.846, 5.77, 0.68], [1.923, 5.77, 2.04], [1.923, 9.616, 2.04], [1.923, 1.923, 2.04], [5.77, 5.77, 2.04], [5.77, 9.616, 2.04], [5.77, 1.923, 2.04], [1.923, 7.693, 3.4], [1.923, 11.539, 3.4], [1.923, 3.846, 3.4], [5.77, 7.693, 3.4], [5.77, 11.539, 3.4], [5.77, 3.846, 3.4], [3.846, 3.846, 4.76], [3.846, 7.693, 4.76], [3.846, 0.0, 4.76], [0.0, 3.846, 4.76], [0.0, 7.693, 4.76], [0.0, 0.0, 4.76], [1.871, 9.167, 7.367], [3.959, 5.806, 6.169], [3.789, 9.604, 6.067], [4.066, 1.865, 6.215], [7.814, 5.8, 6.089], [7.709, 9.616, 6.021], [7.518, 1.925, 6.247], [1.923, 1.525, 7.162], [6.011, 5.863, 7.511], [5.769, 9.574, 7.265], [1.97, 6.652, 7.24], [1.365, 11.208, 8.674], [4.037, 0.884, 8.867], [6.462, 2.117, 8.59], [6.234, 7.838, 8.826], [5.962, 10.495, 9.364], [3.901, 6.159, 9.098], [3.779, 3.498, 9.468], [6.124, 4.398, 9.349], [1.624, 7.719, 9.347], [1.562, 2.09, 9.433], [3.888, 8.911, 9.562], [2.243, 4.82, 10.896], [-0.126, 6.184, 11.032], [5.298, 2.009, 10.99], [2.267, 10.653, 10.824], [7.602, 9.079, 11.033], [-0.156, 0.457, 10.877], [5.246, 7.509, 11.057], [7.659, 3.318, 11.23], [4.718, 10.503, 11.717], [4.759, 4.785, 11.786], [2.814, 1.971, 11.766], [2.761, 7.734, 11.754], [0.676, 7.59, 13.456], [6.843, 10.598, 13.416], [6.855, 4.845, 13.497], [1.965, 4.768, 13.531], [5.584, 1.884, 13.564], [0.682, 1.73, 13.454], [1.93, 10.528, 13.447], [5.596, 7.652, 13.581], [2.79, 1.842, 15.177], [2.788, 7.628, 15.188], [4.748, 4.772, 15.213], [4.753, 10.518, 15.17], [-0.061, 3.308, 15.734], [-0.077, 9.09, 15.752], [-0.092, 6.201, 15.846], [-0.116, 0.425, 15.831], [2.277, 4.733, 16.259], [2.276, 10.511, 16.2], [5.254, 1.952, 16.264], [5.246, 7.676, 16.271], [6.115, 4.702, 17.726], [6.127, 10.476, 17.726], [1.398, 1.888, 17.688], [1.413, 7.658, 17.692], [3.76, 6.188, 18.148], [3.795, 0.434, 18.078], [3.744, 3.304, 18.277], [3.751, 9.09, 18.209], [0.885, 4.739, 18.786], [0.918, 10.537, 18.748], [6.633, 1.843, 18.794], [6.647, 7.632, 18.769]]}}], "notes_on_the_results": {"notes": ["in all of its cells the two crystals have mixed, so the interface isn't abrupt: the barrier there is that of the mixed layer found, and not of the contact's own crystal and face, and the interface energy includes the heat of that reaction, as far as this thin cell and short search let it go", "the search could add or remove atoms at the chemical potentials given, as if from a reservoir, and the interface energy includes what that gained; had the two crystals been their only source, with pure elements left over, the same cells would give 0.91 J/m², or less if those elements reacted in turn"]}, "run_times": ["structure search with the learned potential PET-MAD, 2 runs (156 to 159 atoms): 899 to 1,025 s each on 16 vCPUs (AMD EPYC).", "r²SCAN relaxation in our DFT code, 2 runs (156 to 159 atoms): 534 to 581 s each on 16 vCPUs (AMD EPYC).", "r²SCAN single point in our DFT code (159 atoms): 984 s on 16 vCPUs (AMD EPYC).", "r²SCAN single point in our DFT code (156 atoms): 118 s on 16 vCPUs (AMD EPYC)."]}